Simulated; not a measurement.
{"formula": "Ta4C2SbAs", "space_group": "P-6m2", "property": "relaxed structure and formation energy", "method": {"name": "r²SCAN", "program": "dft", "known_error": "On compounds other than oxides and halides in our tests, it missed measured formation enthalpies by 0.06 eV per atom and volumes by 1.6% on average. Its competing phases and elements may have used any of our builds. Put on one zero, their energies agreed within 0.13 meV per atom in nine of ten, but about one magnetic run in fifty ended in another state."}, "notes": ["A learned potential took the relaxation's first steps, and DFT finished it. No distortion of lower symmetry was looked for, except any that an order of spins or orbitals brings, so the crystal may be unstable against one.", "The values with spin–orbit coupling rest on a further run, with no atom moved. All the others leave it out.", "The hull is built from a list of measured and predicted phases of these elements, in the same method. Most of those were relaxed by a learned potential and then loosely by DFT, which in a few left the potential's cell as it was.", "In our tests the cohesive energies of 22 transition metals missed by 0.4 eV per atom on average, and a compound carries its elements' errors in proportion.", "The states at the Fermi level are averaged over about 0.1 eV.", "A label such as Ta1 counts that element's sites, in the structure's order.", "Our list of phases has no other structure of this formula, so none was compared."], "values": {"formation_energy_eV_per_atom": -0.51, "energy_above_hull_meV_per_atom": 93, "cohesive_energy_eV_per_atom": 7.07, "band_gap_eV": 0.0, "states_at_fermi_level_per_eV_per_atom": 0.43, "unenhanced_sommerfeld_coefficient_mJ_per_K2_per_mol_of_atoms": 1.01, "density_g_per_cm3": 13.09, "volume_Å3_per_atom": 14.97, "magnetic_order": "none", "formation_energy_with_spin_orbit_eV_per_atom": -0.507, "band_gap_with_spin_orbit_eV": 0.0, "states_at_fermi_level_with_spin_orbit_per_eV_per_atom": 0.4, "dimensions_of_bonding": 3, "is_polar": false, "nearest_neighbours_Å": {"Ta–C": 2.21, "Ta–As": 2.66, "Ta–Sb": 2.89}, "neighbours": {"Ta1": "3 C at 2.24 Å, 3 As at 2.66 Å and 10 Ta (3 at 2.92, 6 at 3.35 and 1 at 3.65 Å) [TaC₃As₃ octahedron, angles 78 to 97°]", "Ta2": "3 C at 2.21 Å, 3 Sb at 2.89 Å and 9 Ta (3 at 2.92 and 6 at 3.35 Å)", "C": "6 Ta (3 at 2.21 and 3 at 2.24 Å)", "Sb": "6 Ta at 2.89 Å and 6 Sb at 3.35 Å", "As": "6 Ta at 2.66 Å"}, "lowest_mixture_of_other_formulas": [{"formula": "Ta4C3", "space_group": "R-3m", "share_of_atoms": 0.438, "formation_energy_eV_per_atom": -0.715, "structure_is_from": "our own calculations"}, {"formula": "TaAs", "space_group": "I4_1md", "share_of_atoms": 0.25, "formation_energy_eV_per_atom": -0.636, "structure_is_from": "the Materials Project"}, {"formula": "Ta2C", "space_group": "P-3m1", "share_of_atoms": 0.188, "formation_energy_eV_per_atom": -0.698, "structure_is_from": "the Materials Project"}, {"formula": "Sb", "share_of_atoms": 0.125}], "energy_above_that_mixture_meV_per_atom": 93}, "structure": {"cell": {"a": 3.348, "c": 12.339}, "sites": [["Ta", "2g", 0, 0, 0.352], ["Ta", "2h", "1/3", "2/3", 0.1745], ["C", "2i", "2/3", "1/3", 0.2605], ["Sb", "1a", 0, 0, 0], ["As", "1d", "1/3", "2/3", 0.5]], "relaxed_in": "r²SCAN", "before_relaxation": {"source": "a calculated one from the Open Quantum Materials Database", "space_group": "P-6m2", "cell": {"a": 3.345, "c": 12.504}, "sites": [["Ta", "2g", 0, 0, 0.3519], ["Ta", "2h", "1/3", "2/3", 0.1744], ["C", "2i", "2/3", "1/3", 0.2605], ["Sb", "1a", 0, 0, 0], ["As", "1d", "1/3", "2/3", 0.5]]}}, "notes_on_the_results": {"notes": ["Through its 3 C and 3 As, Ta1 shares a face with 1 Ta, edges with 9 Ta, and corners with 9 Ta (Ta–C/As–Ta 137 to 179°). Through its 3 C, Ta2 shares edges with 3 Ta, and corners with 9 Ta (Ta–C–Ta 99 to 179°). That count leaves out Sb.", "The formation energy is relative to bcc Ta, graphite, rhombohedral Sb and black As (not its usual form).", "No lower state came from starting with parallel or opposed spins."]}, "run_times": {"relaxation_and_ground_state": ["The learned potential PET-MAD, first guess at the structure, which DFT may not use (8 atoms): 19 s on 4 vCPUs (AMD EPYC).", "r²SCAN single point, 10 runs: from 6 s (8 atoms, 98 k-points, spin-polarised) to 31 s (16 atoms, 242 k-points, spin-polarised, light settings) on 4 vCPUs (AMD EPYC), summing to 2.0 min.", "r²SCAN single point, 2 runs (16 atoms, 288 k-points, spin-polarised, light settings): 21 s each on 16 vCPUs (AMD EPYC).", "r²SCAN relaxation (8 atoms, 363 k-points, 5 steps): 10 s on 4 vCPUs (AMD EPYC).", "r²SCAN relaxation (8 atoms, 900 k-points, 4 steps): 13 s on 16 vCPUs (AMD EPYC).", "r²SCAN single point with band energies (8 atoms, 576 k-points, bands at 184 k-points): 18 s on 4 vCPUs (AMD EPYC).", "r²SCAN single point with density of states (8 atoms, 243 k-points, 1,944-point k-mesh for the density of states): 18 s on 4 vCPUs (AMD EPYC).", "r²SCAN+SOC single point with density of states (8 atoms, 243 k-points, 1,944-point k-mesh for the density of states): 18 s on 16 vCPUs (AMD EPYC).", "Together these used 32 vCPU-minutes."]}}